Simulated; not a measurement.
{"material": "amorphous SiO₂/largely crystalline HfO₂ with an oxide layer of 75% P and 25% Al", "family": "dipole layers between amorphous silica and largely crystalline hafnia", "design": {"dopant": "P", "codopant": "Al", "share": 25}, "added_cations_1e14_per_cm2": {"Al": 1.81, "P": 5.44}, "method": "Learned potentials made this structure. NEP89 quenched the two films, and PET-MAD relaxed them, and then, with every mass set to 25 u, melted the middle of the stack at 5000 K, held it at 3200 K for 4.5 ps, cooled it to 1400 K in 9 ps and then to 100 K, and relaxed it. r²SCAN at 500 eV (PAW, Γ point, dipole correction) then relaxed it for up to 12 steps, towards 0.12 eV/Å. Atoms tagged 0 stayed where the potentials put them, and those tagged 2 moved as one body. The undoped stacks' and crystalline oxides' values were calculated beforehand in the DFT code, with the same PAW files. A threshold shift is the vacuum step of a blank, which is the same stack with a layer of HfO₂, less this stack's. In trials with P alone, no chain of bonds joined the silica to the hafnia in 3 of 16 cells. The shift of such a cell is that of two separate faces with the oxide between them, and not of a bonded gate stack.", "check_against_measurements": "This method missed its check: for six elements, differences between mean shifts were 0.32 V off, where 0.25 was allowed and predicting no change gives 0.44. That supports a large change's direction, and not its size. The other quantities are unchecked. Measured with Al alone, in other stacks: +40 mV for each 10¹⁴/cm² (Suarez-Segovia et al., IEEE Electron Device Letters), and +0.12 V for 0.56 nm of its oxide (Zheng et al., IEEE Transactions on Electron Devices, 2022). No measured shift was compared for P.", "limits": "There is no silicon channel, gate metal or fixed charge, and the layer was put at the interface by hand. The potentials have no explicit long-range electrostatics. PET-MAD's energies favour large dipoles more than r²SCAN's do, so it probably exaggerates differences between layers. The slab's free faces can set its gap. The melt's height is fixed by an assumed volume for each oxide, which the added thickness mostly repeats.", "note": "This is one small glass. Its step scatters from glass to glass by 0.6 to 1.2 V, depending on the layer, so only the mean of many is a prediction. A state's shares are as the DFT code divides it among the atoms, and another division would give other shares.", "zero_of_the_shifts": "The blank only adds HfO₂ to HfO₂, which should shift nothing, yet its vacuum step lies 0.26 ± 0.05 V from that of the stack with no layer, for an unknown cause. So the zero of these shifts is unsure by about that much, and those from the blank were mostly more negative than the measured ones.", "threshold_shift_of_all_cells_V": {"mean": -0.291, "standard_error": 0.093, "cells": 126, "mean_from_the_stack_with_no_layer": -0.027}, "r2SCAN": {"vacuum_step_hafnia_less_silica_eV": -1.171, "slab_gap_eV": 4.3, "highest_filled_state_shares": {"O": 0.93, "Si": 0.0, "Hf": 0.07, "P": 0.0, "Al": 0.0}, "lowest_empty_state_shares": {"O": 0.4, "Si": 0.0, "Hf": 0.6, "P": 0.0, "Al": 0.0}, "threshold_shift_V": -0.095, "largest_force_left_eV_per_angstrom": 0.229, "dopants": {"Al": {"effective_coordination_number": 3.83, "oxygen_bond_angstrom": 1.776, "share_of_its_oxygens_on_Si": 0.5, "share_of_its_oxygens_on_Hf": 0.25}, "P": {"effective_coordination_number": 3.9, "oxygen_bond_angstrom": 1.534, "share_of_its_oxygens_on_Si": 0.09, "share_of_its_oxygens_on_Hf": 0.68}}, "Si_O_Si_bridges": 44, "oxygens_on_one_Si": 8, "O_O_bonds": 0}, "structure_from_the_learned_potentials": {"cell_angstrom": [10.5, 10.5, 30.0], "elements": "O O Si O O O O O O Si Si O Si Si Si O O O Si O O O Si O O O Si Si O O Si O O O Si O Si O O Si O O O O O Si O Si O Si Si O O Si Si Si O O O O O Si O O O O Si Si O O O O Hf O O Hf Hf O O Hf O O O Hf O O O O O O O O O Hf O O O Hf Hf O O Hf O Hf O O Hf O Hf O Hf O O O Hf O Hf Hf O O O O O Hf Hf O Hf Hf Hf Hf O O O O O O Hf O O O O Hf O O O O O O O P O O O Al O O O O O P P O O O O P Al P O P", "tags": "01111011100000101111101111100001011011100010001001100011011011101101010121122121111122211211222211222111122221212111122222112112111111221122222211111111111111111111111111", "positions_angstrom": [[4.499, 5.243, 8.167], [1.995, 2.591, 9.798], [4.301, 4.324, 14.925], [8.854, 5.147, 14.902], [5.948, 9.374, 14.429], [5.368, 9.921, 7.997], [9.106, 7.608, 14.581], [7.496, 6.176, 11.376], [8.594, 8.019, 10.081], [0.792, 3.009, 8.818], [7.914, 2.068, 6.543], [8.447, 5.785, 8.677], [2.76, 0.124, 5.803], [0.438, 2.083, 6.033], [7.698, 6.691, 9.828], [2.792, 8.955, 5.39], [2.499, 6.21, 12.402], [8.51, 10.435, 10.847], [10.347, 8.469, 13.919], [1.178, 7.592, 14.033], [9.847, 8.777, 12.423], [0.823, 3.657, 5.648], [6.135, 9.81, 12.932], [6.186, 1.031, 10.03], [8.204, 2.352, 11.239], [8.458, 2.739, 14.647], [2.021, 2.337, 11.395], [3.788, 9.513, 8.191], [1.086, 4.467, 8.099], [6.609, 2.054, 5.538], [2.963, 7.455, 6.22], [6.14, 6.82, 9.352], [4.731, 3.863, 5.913], [6.489, 4.302, 10.104], [5.331, 5.397, 9.58], [4.02, 1.155, 5.384], [3.546, 5.001, 12.152], [3.743, 7.666, 14.418], [7.205, 8.778, 12.272], [8.201, 5.135, 7.22], [9.337, 1.757, 5.79], [6.716, 5.608, 6.651], [0.454, 2.41, 11.919], [8.079, 3.522, 7.247], [2.84, 0.066, 7.422], [6.01, 0.874, 8.413], [0.22, 3.423, 15.361], [5.057, 2.26, 6.071], [9.622, 5.495, 6.449], [9.663, 3.049, 11.177], [7.438, 4.548, 11.51], [3.342, 8.028, 7.698], [1.396, 0.926, 5.343], [5.08, 5.308, 6.638], [3.357, 9.95, 11.367], [2.597, 7.585, 13.224], [7.493, 1.018, 7.734], [2.677, 0.893, 11.675], [4.484, 5.043, 13.456], [1.676, 6.366, 6.237], [4.258, 5.41, 10.77], [7.362, 1.026, 11.141], [9.914, 3.072, 9.596], [4.261, 6.503, 5.84], [3.441, 9.646, 9.788], [2.994, 3.397, 14.846], [0.707, 5.04, 6.587], [8.569, 8.928, 11.415], [0.707, 1.94, 7.615], [2.854, 3.549, 12.033], [5.08, 1.998, 7.684], [6.741, 3.843, 12.745], [8.894, 4.68, 23.118], [5.312, 2.173, 20.54], [6.753, 0.86, 12.707], [3.643, 2.093, 24.224], [7.143, 2.094, 24.226], [3.082, 7.339, 18.515], [5.392, 6.042, 24.599], [5.175, 8.701, 18.748], [8.584, 2.219, 20.823], [1.663, 7.564, 20.651], [5.086, 7.344, 20.21], [7.018, 6.333, 20.412], [0.139, 8.817, 22.842], [8.895, 3.238, 24.648], [3.642, 8.816, 22.839], [0.126, 9.76, 14.868], [5.441, 10.096, 20.989], [3.646, 6.094, 22.64], [1.696, 3.725, 17.742], [5.393, 5.049, 21.069], [7.137, 8.815, 22.841], [8.887, 9.929, 23.125], [7.14, 6.096, 22.64], [8.888, 0.794, 24.598], [3.56, 2.308, 17.487], [1.922, 2.441, 16.14], [5.39, 9.932, 23.128], [7.147, 3.566, 22.832], [1.892, 3.235, 24.642], [8.895, 8.926, 19.25], [0.138, 10.084, 19.197], [10.384, 1.114, 20.512], [1.85, 4.976, 20.999], [0.143, 6.096, 22.639], [5.395, 4.682, 23.117], [5.391, 0.797, 24.605], [0.139, 7.339, 24.228], [3.572, 9.966, 19.064], [3.641, 7.34, 24.228], [6.85, 1.102, 16.194], [8.887, 8.484, 24.653], [10.493, 2.551, 19.271], [8.78, 3.584, 19.225], [1.884, 10.392, 20.979], [6.9, 1.101, 20.51], [0.141, 2.093, 24.222], [1.89, 6.04, 24.595], [3.645, 3.564, 22.83], [1.891, 0.794, 24.595], [0.139, 0.845, 22.639], [8.94, 6.656, 16.868], [3.667, 5.874, 20.458], [7.137, 7.34, 24.229], [0.044, 7.781, 18.343], [0.168, 6.135, 20.636], [1.89, 9.927, 23.123], [2.978, 7.108, 16.562], [3.796, 0.893, 20.567], [4.854, 8.114, 16.794], [9.09, 4.807, 20.98], [8.698, 10.172, 20.827], [8.994, 7.363, 20.552], [3.648, 0.845, 22.641], [1.89, 8.483, 24.651], [1.821, 8.996, 19.344], [0.734, 0.764, 16.798], [7.138, 0.846, 22.642], [0.143, 3.565, 22.828], [5.388, 8.487, 24.657], [1.894, 4.679, 23.117], [8.891, 6.042, 24.597], [5.393, 3.24, 24.643], [1.896, 9.0, 16.557], [4.827, 9.845, 12.013], [7.344, 5.041, 19.06], [6.155, 0.069, 18.516], [2.333, 0.545, 15.037], [9.249, 3.63, 15.588], [5.616, 3.45, 15.192], [8.809, 3.72, 17.004], [4.001, 5.519, 16.012], [6.793, 2.825, 14.141], [0.983, 6.276, 16.574], [10.228, 5.38, 18.634], [7.1, 8.02, 18.972], [2.531, 8.819, 12.19], [3.736, 4.473, 18.974], [7.262, 0.703, 17.546], [8.391, 6.53, 15.393], [8.39, 10.147, 17.632], [6.91, 6.782, 15.334], [9.121, 4.467, 11.669], [7.627, 1.872, 18.561], [1.313, 10.24, 15.833], [5.442, 7.92, 15.159], [10.381, 6.456, 17.575], [2.613, 2.373, 19.786], [2.926, 3.246, 18.547]]}, "structure_after_r2SCAN": {"cell_angstrom": [10.5, 10.5, 30.0], "elements": "O O Si O O O O O O Si Si O Si Si Si O O O Si O O O Si O O O Si Si O O Si O O O Si O Si O O Si O O O O O Si O Si O Si Si O O Si Si Si O O O O O Si O O O O Si Si O O O O Hf O O Hf Hf O O Hf O O O Hf O O O O O O O O O Hf O O O Hf Hf O O Hf O Hf O O Hf O Hf O Hf O O O Hf O Hf Hf O O O O O Hf Hf O Hf Hf Hf Hf O O O O O O Hf O O O O Hf O O O O O O O P O O O Al O O O O O P P O O O O P Al P O P", "tags": "01111011100000101111101111100001011011100010001001100011011011101101010121122121111122211211222211222111122221212111122222112112111111221122222211111111111111111111111111", "positions_angstrom": [[4.499, 5.243, 8.167], [1.979, 2.546, 9.78], [4.002, 4.618, 14.848], [8.374, 5.285, 14.618], [5.785, 9.465, 14.373], [5.368, 9.921, 7.997], [8.731, 7.716, 14.372], [7.428, 6.066, 11.419], [8.531, 7.921, 10.073], [0.792, 3.009, 8.818], [7.914, 2.068, 6.543], [8.447, 5.785, 8.677], [2.76, 0.124, 5.803], [0.438, 2.083, 6.033], [7.653, 6.586, 9.871], [2.792, 8.955, 5.39], [2.196, 6.328, 12.305], [8.314, 10.383, 10.669], [10.02, 8.575, 13.824], [0.913, 7.786, 14.004], [9.702, 8.863, 12.294], [0.823, 3.657, 5.648], [6.005, 9.768, 12.843], [6.041, 1.068, 10.01], [8.123, 2.306, 11.11], [8.177, 2.79, 14.623], [1.962, 2.386, 11.386], [3.788, 9.513, 8.191], [1.086, 4.467, 8.099], [6.609, 2.054, 5.538], [2.963, 7.455, 6.22], [6.111, 6.777, 9.39], [4.731, 3.863, 5.913], [6.296, 4.259, 10.21], [5.235, 5.406, 9.619], [4.02, 1.155, 5.384], [3.32, 5.17, 12.072], [3.401, 7.899, 14.243], [7.065, 8.711, 12.199], [8.201, 5.135, 7.22], [9.337, 1.757, 5.79], [6.716, 5.608, 6.651], [0.387, 2.365, 11.898], [8.079, 3.522, 7.247], [2.84, 0.066, 7.422], [6.01, 0.874, 8.413], [-0.091, 3.789, 14.978], [5.057, 2.26, 6.071], [9.622, 5.495, 6.449], [9.573, 3.028, 11.193], [7.252, 4.433, 11.641], [3.342, 8.028, 7.698], [1.396, 0.926, 5.343], [5.08, 5.308, 6.638], [3.234, 10.004, 11.321], [2.271, 7.738, 13.065], [7.493, 1.018, 7.734], [2.726, 1.0, 11.694], [4.26, 5.299, 13.372], [1.676, 6.366, 6.237], [4.075, 5.575, 10.716], [7.24, 1.009, 11.086], [9.935, 3.182, 9.635], [4.261, 6.503, 5.84], [3.371, 9.698, 9.754], [2.825, 3.534, 14.631], [0.707, 5.04, 6.587], [8.405, 8.919, 11.313], [0.707, 1.94, 7.615], [2.684, 3.697, 11.958], [5.08, 1.998, 7.684], [6.488, 3.694, 12.833], [8.076, 5.01, 22.78], [4.552, 2.5, 20.195], [6.631, 0.76, 12.584], [2.824, 2.424, 23.885], [6.324, 2.424, 23.887], [2.466, 7.703, 18.279], [4.573, 6.373, 24.26], [4.421, 9.052, 18.568], [7.772, 2.568, 20.458], [0.868, 7.965, 20.277], [4.388, 7.696, 20.019], [6.291, 6.606, 20.067], [-0.68, 9.147, 22.504], [8.077, 3.568, 24.309], [2.824, 9.146, 22.5], [-0.372, 9.914, 14.738], [4.66, 10.418, 20.584], [2.828, 6.424, 22.301], [1.031, 3.947, 17.368], [4.607, 5.361, 20.717], [6.318, 9.145, 22.502], [8.068, 10.259, 22.787], [6.322, 6.426, 22.301], [8.069, 1.124, 24.259], [3.003, 2.656, 17.285], [1.516, 2.71, 15.792], [4.572, 10.262, 22.79], [6.328, 3.896, 22.493], [1.073, 3.566, 24.303], [8.12, 9.242, 18.877], [-0.665, 10.444, 18.817], [9.595, 1.42, 20.194], [1.08, 5.358, 20.683], [-0.676, 6.427, 22.3], [4.576, 5.012, 22.778], [4.573, 1.128, 24.266], [-0.679, 7.669, 23.89], [2.803, 10.353, 18.739], [2.822, 7.67, 23.89], [6.171, 1.504, 15.752], [8.068, 8.814, 24.314], [9.814, 2.94, 19.104], [8.085, 3.941, 18.909], [1.066, 10.763, 20.616], [6.129, 1.436, 20.128], [-0.678, 2.423, 23.883], [1.072, 6.37, 24.256], [2.826, 3.894, 22.491], [1.072, 1.124, 24.256], [-0.68, 1.176, 22.3], [8.342, 6.789, 16.612], [2.91, 6.261, 20.14], [6.319, 7.67, 23.891], [-0.692, 8.124, 17.994], [-0.576, 6.533, 20.337], [1.072, 10.258, 22.784], [2.437, 7.408, 16.306], [3.0, 1.256, 20.235], [4.292, 8.372, 16.602], [8.25, 5.196, 20.646], [7.873, 10.501, 20.441], [8.24, 7.73, 20.197], [2.83, 1.176, 22.302], [1.072, 8.813, 24.312], [1.053, 9.386, 18.94], [0.173, 1.137, 16.506], [6.32, 1.176, 22.303], [-0.676, 3.896, 22.489], [4.569, 8.817, 24.318], [1.076, 5.01, 22.778], [8.072, 6.372, 24.258], [4.575, 3.57, 24.304], [1.314, 9.348, 16.507], [4.651, 9.69, 12.0], [6.624, 5.358, 18.663], [5.393, 0.444, 18.057], [1.832, 0.733, 14.824], [8.947, 3.864, 15.348], [5.376, 3.97, 15.312], [8.565, 4.026, 16.775], [3.401, 5.779, 15.841], [6.417, 2.898, 14.466], [0.412, 6.588, 16.367], [9.646, 5.702, 18.412], [6.34, 8.344, 18.653], [2.209, 8.952, 12.021], [2.95, 4.899, 18.627], [6.541, 1.04, 17.143], [7.903, 6.662, 15.112], [7.609, 10.442, 17.164], [6.432, 6.908, 15.029], [8.949, 4.337, 11.856], [6.948, 2.201, 18.123], [0.77, 10.529, 15.659], [5.03, 8.1, 15.041], [9.775, 6.742, 17.321], [1.904, 2.786, 19.509], [2.242, 3.606, 18.25]]}, "run_times": ["melt and quench of 2 cells with the learned potential PET-MAD, 64 runs (170 atoms): 2,314 to 6,516 s each on 4 vCPUs (AMD EPYC, Intel Xeon).", "r²SCAN relaxation, 128 runs (170 atoms): 113 to 1,440 s each on 16 vCPUs (AMD EPYC, Intel Xeon).", "HSE06 single point, 3 runs (170 atoms): 576 to 967 s each on 16 vCPUs (AMD EPYC, Intel Xeon)."]}